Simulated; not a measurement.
{"formula": "Re3S4Br", "space_group": "P2_1/c", "property": "orbital make-up of the electronic states", "method": {"name": "r²SCAN, with Löwdin's projections of the states", "program": "our DFT code", "known_error": "In our tests on 61 crystals, our DFT code and VASP agreed within 0.05 eV on a centre and 1 point on a share nine times in ten, but another choice of orbitals often changes a share by 10 to 60% of itself, and typically moves a centre by 0.1 eV, or by 0.3 for an early metal's d and 0.7 for a metal's p."}, "notes": ["Our DFT code projects the states on free atoms' orbitals, made orthogonal by Löwdin's method, and our own script averages over energy, so counts and shares are approximate.", "A shell's centre is the mean energy of the middle 80% of its filled states, over all its element's atoms, and its marks are the means around their 10% and 90% points. Its count includes its share of the bonds, so a formally empty shell has one too.", "Energies are from the valence-band top, and states are counted down to −12 eV, or −17 for S 3p and Br 4p. A shell may have gaps between its marks, so its centre is a mean and needn't be a level. Weight in a distant band can pull a mark far out, and the centre too.", "The shares of the highest filled and the lowest empty state are means over any states that are degenerate with them. Those within 0.3 eV can differ, since a flatter band nearby can outweigh that state.", "The rest of the states lies in shells that aren't named, such as most elements' outer s, or in no orbital, as between the atoms. Most metals' empty p shells aren't projected on, so their neighbours' counts and shares take in part of that weight.", "These states are calculated without spin–orbit coupling, which would split Br 4p and Re 5d.", "The remaining notes are on the crystal's structure and ground state.", "The gap in r²SCAN is typically 20 to 30% too narrow, by our tests."], "values": {"filled_shells": {"Re 5d": {"electrons_per_atom": 5.5, "centre_eV": -3.04, "lower_mark_eV": -5.8, "upper_mark_eV": -0.5}, "S 3p": {"electrons_per_atom": 4.4, "centre_eV": -3.05, "lower_mark_eV": -5.8, "upper_mark_eV": -0.7}, "Br 4p": {"electrons_per_atom": 5.3, "centre_eV": -2.75, "lower_mark_eV": -4.7, "upper_mark_eV": -0.8}}, "shares_within_0.3_eV_of_the_valence_band_top_percent": {"Re 5d": 60, "S 3p": 33, "Br 4p": 3, "the rest": 5}, "shares_within_0.3_eV_of_the_conduction_band_bottom_percent": {"Re 5d": 71, "S 3p": 16, "Br 4p": 4, "the rest": 9}, "shares_of_the_highest_filled_state_percent": {"Re 5d": 67, "S 3p": 28, "Br 4p": 2, "the rest": 4}, "shares_of_the_lowest_empty_state_percent": {"Re 5d": 81, "S 3p": 9, "Br 4p": 1, "the rest": 9}}, "structure": {"cell": {"a": 6.411, "b": 11.577, "c": 11.274, "beta": 113.61}, "sites": [["Re", "4e", 0.0328, 0.064, 0.1555], ["Re", "4e", 0.0346, 0.1445, 0.9425], ["Re", "4e", 0.3065, 0.5225, 0.5617], ["S", "4e", 0.2234, 0.7121, 0.4685], ["S", "4e", 0.2745, 0.0582, 0.8479], ["S", "4e", 0.2838, 0.5948, 0.7542], ["S", "4e", 0.347, 0.1694, 0.1489], ["Br", "4e", 0.0975, 0.1416, 0.3859]], "relaxed_in": "r²SCAN", "starting_structure": "a calculated one from the Materials Project"}, "ground_state": {"method": "r²SCAN", "program": "our DFT code", "energy_above_hull_meV_per_atom": 0, "magnetic_order": "none"}, "run_times": {"this_property": ["Our DFT code, r²SCAN single point with density of states (32 atoms, 36 k-points, 270-point k-mesh for the density of states): 2.1 min on 16 vCPUs (AMD EPYC)."]}}